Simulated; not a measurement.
{"formula": "Cu2Sc2O5", "space_group": "Pna2_1", "property": "vacancy", "of": {"defect": "Cu vacancy", "charge": 0}, "method": {"name": "r²SCAN supercell, relaxed in a fixed cell", "program": "dft", "known_error": "In 25 pure metals the vacancy's energy was 0.3 eV from the measured one on average and up to 1.1 eV off, and five vacancies other than O's in compounds with a gap were 0.2 to 1.1 eV too low; no alloy or metallic compound was checked, and of magnetic compounds only two oxides, whose O vacancies were 0.3 and 0.9 eV too high."}, "notes": ["Only the neutral defect was calculated, though in a crystal with a gap a charged one may cost less.", "An element's sites are numbered in the order in which the structure lists them.", "The remaining notes are on the crystal's structure and ground state.", "r²SCAN can choose the wrong magnetic order, or give one to a crystal that really has none."], "caution": "The crystal's structure or ground state is in some doubt; see the notes after the results.", "structure": {"cell": {"a": 10.438, "b": 3.217, "c": 12.016}, "sites": [["Cu", "4a", 0.0095, 0.1559, 0], ["Cu", "4a", 0.2398, 0.3513, 0.1098], ["Sc", "4a", 0.0397, 0.2828, 0.7202], ["Sc", "4a", 0.2105, 0.2831, 0.3901], ["O", "4a", 0.0682, 0.2161, 0.1546], ["O", "4a", 0.0799, 0.7736, 0.3574], ["O", "4a", 0.1247, 0.2101, 0.5549], ["O", "4a", 0.1703, 0.7855, 0.7523], ["O", "4a", 0.1812, 0.2895, 0.9549]], "relaxed_in": "r²SCAN", "starting_structure": "a measured one from the Crystallography Open Database"}, "values": {"formation_energy_with_its_atom_put_in_its_element_eV": null, "element_as": null, "change_of_net_moment_muB": null}, "ground_state": {"method": "r²SCAN", "program": "dft", "energy_above_hull_meV_per_atom": 40, "magnetic_order": "antiferromagnetic"}, "notes_on_the_results": {"notes": ["Its energy isn't settled. It changes the moments of atoms over 5.0 Å away by up to 0.6 μB, so the supercell has left the crystal's magnetic state. In a supercell of 108 atoms that repeats every 9.7 Å, the calculation gave 2.21 eV for the vacancy on Cu2, against fcc Cu (space group Fm-3m). The cell's net moment changed by 1.00 μB. A lone vacancy's energy in this crystal may be very different, so nothing here counts as a value. A learned potential (PET-OMat) gave DFT its first guess. Eight further starting structures for DFT had a new bond between two of the vacancy's anions. Those gave no clearly lower form.", "The remaining notes are on the crystal's structure and ground state.", "Without a U, the gap in r²SCAN of a compound with moments on an open d shell can be several times too narrow."]}, "run_times": {"this_property": ["The learned potential PET-OMat, relaxations of a supercell with a vacancy (107 atoms, 2 defect positions): 93 s on 16 vCPUs (AMD EPYC).", "r²SCAN relaxation in a fixed cell, 15 runs (4 k-points, spin-polarised): from 64 s (108 atoms, 5 steps) to 4.3 min (107 atoms, 14 steps) on 16 vCPUs (AMD EPYC), summing to 39 min.", "r²SCAN single point, 5 runs (spin-polarised): from 58 s (36 atoms, 81 k-points) to 6.4 min (107 atoms, 3×3×3 k-mesh) on 16 vCPUs (AMD EPYC), summing to 15 min.", "r²SCAN single point (36 atoms, 12 k-points, spin-polarised): 54 s on 4 vCPUs (AMD EPYC).", "Together these used 15 vCPU-hours.", "Its runs, timed or not, include those on the perfect crystal, but not any shared ones behind its element's energy."]}}